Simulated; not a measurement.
{"formula": "NiIr2Se5", "space_group": "Cmcm", "property": "phonon spectrum", "method": {"name": "harmonic phonons by finite displacements in r²SCAN+rVV10", "program": "Our DFT code for the forces and phonopy 4.13 for the interpolation, with our own scripts for the force constants and sums", "known_error": "In our tests of r²SCAN, 11 of 136 crystals with a measured structure had an imaginary mode, and in 7 crystals whose lowest mode was at 20i to 73i cm⁻¹, VASP's lay within 9 cm⁻¹ of it."}, "notes": ["The force constants are from frozen waves at 6 distinct wavevectors, on a superlattice that is at least 7 Å across.", "The electrons are smeared by 0.15 eV, which weakens any anomaly that comes from the Fermi surface.", "The zone's boundary is listed only where a wave doubles the cell.", "The k-points can move a metal's low modes far: in our tests a denser mesh raised one by half in one metal, and made a large imaginary one real in another.", "The spectrum is that of this magnetic state, and weak moments that the real metal lacks could hide an instability.", "The dispersion's lines are in the reciprocal axes of the conventional cell, and run from Γ up to the wave that doubles the primitive cell. A point with * is interpolated, which is least sure for the lowest branches, and can make a real mode imaginary. On a superlattice under 10 Å across, a low mode with * can be off by half or more, as one was in our test of HfVGe. A mode with * that lies below the lowest calculated one may be the interpolation's own error.", "A negative frequency is an imaginary one.", "Wavevectors q are in the reciprocal axes of the conventional cell. After ≡ comes the shortest equivalent one.", "The values leave out spin–orbit coupling.", "The remaining notes are on the crystal's structure and ground state.", "Without a U, r²SCAN+rVV10 can turn an insulating sulfide or selenide with moments into a metal, as r²SCAN did GaV₄S₈ in our tests, though most such metals had no gap in HSE06 either.", "r²SCAN+rVV10 can give a metal moments that are too large, or that the real one lacks, and can choose the wrong order."], "caution": "Some of these results are doubtful; see the notes after them.", "values": {"has_imaginary_modes": true, "most_imaginary_frequency_cm-1": -43, "most_imaginary_at": "q = (1/2, 1/2, 0)", "highest_frequency_cm-1": 302, "optical_frequencies_at_gamma_cm-1": [-23, 29, 41, 51, 52, 66, 67, 74, 76, 83, 100, 106, 109, 135, 152, 164, 168, 168, 168, 168, 170, 172, 177, 184, 186, 186, 191, 197, 198, 200, 200, 202, 204, 206, 207, 215, 216, 217, 218, 226, 227, 289, 292, 300, 301], "frequencies_at_zone_boundary_cm-1": {"q = (1/2, 1/2, 0)": [-43, -36, 69, 71, 79, 84, 89, 89, 91, 96, 101, 101, 112, 116, 124, 125, 127, 132, 138, 141, 157, 158, 162, 163, 170, 174, 177, 178, 188, 188, 194, 195, 198, 198, 205, 205, 208, 208, 214, 215, 221, 221, 230, 230, 278, 279, 299, 299], "q = (1/2, 1/2, 1/2)": [-40, -40, 71, 71, 80, 80, 89, 89, 94, 94, 103, 103, 114, 114, 120, 120, 134, 134, 138, 138, 158, 158, 163, 163, 170, 170, 181, 181, 186, 186, 195, 195, 197, 197, 207, 207, 207, 207, 214, 214, 222, 222, 229, 229, 278, 278, 299, 299], "q = (0, 0, 1/2)": [-18, -18, 14, 14, 42, 42, 52, 52, 60, 60, 70, 70, 97, 97, 109, 109, 140, 140, 166, 166, 168, 168, 168, 168, 179, 179, 183, 183, 189, 189, 198, 198, 201, 201, 203, 203, 205, 205, 217, 217, 217, 217, 227, 227, 290, 290, 300, 300], "q = (1, 0, 0) ≡ (0, 1, 0)": [-5, 15, 21, 37, 38, 41, 51, 57, 57, 70, 71, 79, 79, 94, 104, 106, 138, 144, 160, 166, 167, 167, 167, 169, 178, 183, 185, 189, 189, 193, 199, 200, 200, 200, 201, 206, 207, 208, 209, 212, 216, 217, 224, 228, 290, 290, 300, 302], "q = (1, 0, 1/2) ≡ (0, 1, 1/2)": [8, 8, 35, 35, 43, 43, 54, 54, 56, 56, 74, 74, 91, 91, 105, 105, 138, 138, 164, 164, 167, 167, 167, 167, 181, 181, 187, 187, 192, 192, 199, 199, 201, 201, 202, 202, 207, 207, 211, 211, 217, 217, 226, 226, 290, 290, 301, 301]}, "dispersion_cm-1": {"(ζ, 0, 0)": {"ζ = 0": [-23, 0, 0, 0, 29, 41, 51, 52, 66, 67, 74, 76, 83, 100, 106, 109, 135, 152, 164, 168, 168, 168, 168, 170, 172, 177, 184, 185, 186, 191, 197, 198, 199, 200, 202, 204, 206, 207, 215, 216, 217, 218, 226, 227, 289, 292, 300, 301], "ζ = 1/2*": [-42, -37, 70, 70, 80, 83, 89, 91, 92, 94, 101, 101, 114, 115, 124, 125, 129, 130, 139, 140, 157, 157, 162, 165, 171, 173, 176, 179, 188, 189, 194, 195, 197, 199, 205, 205, 208, 208, 214, 215, 221, 221, 230, 230, 278, 279, 299, 299], "ζ = 7/12*": [-50, 25, 66, 72, 76, 80, 86, 87, 93, 97, 97, 104, 106, 111, 127, 128, 130, 134, 138, 144, 156, 156, 163, 167, 172, 173, 173, 182, 184, 191, 191, 193, 194, 198, 206, 206, 208, 211, 214, 215, 220, 221, 228, 230, 279, 280, 299, 299], "ζ = 1": [-5, 15, 21, 37, 38, 41, 51, 57, 57, 70, 71, 79, 79, 94, 104, 106, 138, 144, 160, 166, 167, 167, 167, 169, 178, 183, 185, 189, 189, 193, 199, 200, 200, 200, 201, 206, 207, 208, 209, 212, 216, 217, 224, 228, 290, 290, 300, 302]}, "(0, ζ, 0)": {"ζ = 0": [-23, 0, 0, 0, 29, 41, 51, 52, 66, 67, 74, 76, 83, 100, 106, 109, 135, 152, 164, 168, 168, 168, 168, 170, 172, 177, 184, 185, 186, 191, 197, 198, 199, 200, 202, 204, 206, 207, 215, 216, 217, 218, 226, 227, 289, 292, 300, 301], "ζ = 1/2*": [-17, 10, 15, 27, 33, 39, 51, 54, 63, 68, 74, 76, 81, 97, 106, 106, 136, 148, 162, 167, 167, 168, 168, 170, 175, 180, 185, 186, 188, 192, 198, 199, 200, 200, 202, 205, 207, 207, 212, 215, 217, 217, 225, 228, 289, 291, 300, 301], "ζ = 1": [-5, 15, 21, 37, 38, 41, 51, 57, 57, 70, 71, 79, 79, 94, 104, 106, 138, 144, 160, 166, 167, 167, 167, 169, 178, 183, 185, 189, 189, 193, 199, 200, 200, 200, 201, 206, 207, 208, 209, 212, 216, 217, 224, 228, 290, 290, 300, 302]}, "(0, 0, ζ)": {"ζ = 0": [-23, 0, 0, 0, 29, 41, 51, 52, 66, 67, 74, 76, 83, 100, 106, 109, 135, 152, 164, 168, 168, 168, 168, 170, 172, 177, 184, 185, 186, 191, 197, 198, 199, 200, 202, 204, 206, 207, 215, 216, 217, 218, 226, 227, 289, 292, 300, 301], "ζ = 1/4*": [-22, -10, 6, 21, 23, 48, 51, 52, 58, 68, 71, 73, 89, 103, 104, 110, 136, 148, 164, 168, 168, 168, 168, 168, 175, 179, 183, 185, 187, 190, 197, 198, 200, 201, 202, 204, 206, 206, 216, 216, 217, 218, 226, 227, 289, 291, 300, 301], "ζ = 1/2": [-18, -18, 14, 14, 42, 42, 52, 52, 60, 60, 70, 70, 97, 97, 109, 109, 140, 140, 166, 166, 168, 168, 168, 168, 179, 179, 183, 183, 189, 189, 198, 198, 201, 201, 203, 203, 205, 205, 217, 217, 217, 217, 227, 227, 290, 290, 300, 300]}}, "density_of_states": {"bin_width_cm-1": 20, "percent_of_modes": [1, 2, 4, 9, 7, 7, 6, 5, 13, 14, 17, 6, 0, 1, 6, 1], "percent_imaginary": 2.0}, "mean_frequency_cm-1": null, "zero_point_energy_meV_per_atom": null, "vibrational_entropy_J_per_K_mol_atoms": null, "isochoric_heat_capacity_J_per_K_mol_atoms": null}, "structure": {"cell": {"a": 3.601, "b": 12.258, "c": 15.158}, "sites": [["Ni", "4c", 0, 0.2024, 0.25], ["Ir", "8f", 0, 0.2814, 0.6057], ["Se", "4c", 0, 0.8278, 0.25], ["Se", "8f", 0, 0.0834, 0.1384], ["Se", "8f", 0, 0.3428, 0.0514]], "relaxed_in": "r²SCAN+rVV10", "starting_structure": "a calculated one from the Open Quantum Materials Database"}, "ground_state": {"method": "r²SCAN+rVV10", "program": "our DFT code", "energy_above_hull_meV_per_atom": 120, "magnetic_order": "antiferromagnetic"}, "notes_on_the_results": {"notes": ["The imaginary modes weren't calculated again with more k-points, although too few can make one where the bands are steep.", "There are imaginary modes at 5 of the 6 wavevectors that were calculated. The lowest calculated mode is 43i cm⁻¹ at q = (1/2, 1/2, 0). It has 88% of its kinetic energy on Ir and 12% on Se, and moves the atoms mostly along c. Ir moves furthest. So in r²SCAN the crystal would distort at 0 K, but that functional can invent such a mode in a magnetic metal. In our test it gave a stable ferromagnet (hcp Co) a mode of about 250i cm⁻¹ in two codes, where PBEsol has a real one at 266 cm⁻¹.", "The sums over the modes don't count as values, since they need every mode to be real. With every imaginary mode, which is 2.0% of all, taken as a real one of the same size, the sums over the zone give a mean frequency of 159 cm⁻¹, a zero-point energy of 29.6 meV per atom, and at 298 K an entropy of 35.6 and a heat capacity of 23.6 J/(K·mol of atoms). The lowest gap in the spectrum runs from 230 to 278 cm⁻¹.", "The forces are those of its calculated antiferromagnetic order at 0 K.", "The remaining notes are on the crystal's structure and ground state.", "Spin–orbit coupling takes the ground state's density of states at the Fermi level from 0.48 to 0.60 per eV per atom."]}, "run_times": {"this_property": ["Our DFT code, r²SCAN+rVV10 single point, 66 runs (spin-polarised): from 45 s (16 atoms, 128 k-points) to 6.0 min (32 atoms, 64 k-points) on 16 vCPUs, summing to 3.4 h.", "phonopy, phonon spectrum and thermal properties from given force constants (16 atoms): 2 s on 4 vCPUs (Intel Xeon).", "phonopy, phonon density of states from given force constants (16 atoms): 2 s on 4 vCPUs (Intel Xeon).", "phonopy, phonon dispersion from given force constants (16 atoms): 1 s on 4 vCPUs (Intel Xeon).", "Together these used 54 vCPU-hours."]}}